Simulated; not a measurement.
{"material": "amorphous Ti₇₆La₂₄ oxide", "nominal_atomic_percent": {"La": 8.33, "O": 65.28, "Ti": 26.39}, "how_its_cells_were_made": "The learned potential PET-MAD-S 1.6 cooled 6 melts of about 98 atoms (starting temperature 3200 to 3800 K) at 71 to 83 K/ps, with its pressure corrected to DFT's, to 45% of their starting temperature, and then to 300 K in a few ps. VASP, in r²SCAN+rVV10 without spin, then relaxed each glass's atoms and volume at 0 K. Springs kept the hot anions from pairing. So fast a quench leaves more disorder than a real glass has, and the composition may really crystallise or unmix.", "cell": "Number 1 of 6. One cell's values scatter about the glass's.", "atoms_in_the_cell": {"La": 8, "O": 64, "Ti": 26}, "structure": {"method": "A learned potential's quench, last relaxed in r²SCAN+rVV10 by our DFT code.", "cubic_cell_side_angstrom": 10.622, "positions_angstrom": {"La": [[4.49, 6.12, 4.68], [9.75, 5.75, 9.08], [8.45, 0.07, 1.31], [8.01, 5.69, 2.98], [3.37, 9.6, 9.63], [3.11, 6.09, 0.56], [6.86, 1.11, 8.46], [0.23, 2.0, 8.36]], "O": [[0.44, 5.54, 7.06], [8.15, 4.9, 0.46], [4.51, 1.31, 9.52], [2.2, 1.5, 0.44], [8.84, 1.09, 3.91], [5.91, 1.57, 3.9], [0.07, 9.99, 3.92], [2.42, 2.37, 7.62], [5.23, 0.86, 1.46], [6.07, 7.13, 3.17], [1.49, 5.84, 9.42], [3.88, 2.54, 2.46], [8.64, 2.71, 7.9], [2.27, 4.34, 2.15], [2.57, 8.95, 4.46], [8.32, 5.13, 7.13], [8.42, 10.06, 9.49], [9.43, 8.19, 2.3], [3.51, 5.03, 7.53], [5.9, 9.42, 8.95], [7.19, 1.77, 5.98], [6.32, 4.18, 6.02], [1.97, 8.44, 0.93], [4.66, 9.47, 3.35], [2.88, 6.86, 2.94], [5.83, 4.15, 8.65], [0.77, 10.52, 9.26], [8.36, 8.18, 7.7], [3.44, 3.75, 10.01], [3.4, 9.97, 7.14], [9.92, 8.02, 9.96], [5.94, 4.38, 3.29], [8.78, 4.05, 4.54], [8.22, 7.35, 4.78], [10.03, 4.25, 2.35], [3.55, 1.41, 4.77], [1.28, 8.32, 8.02], [7.05, 6.41, 9.13], [10.04, 2.29, 5.68], [1.36, 0.28, 6.08], [3.63, 7.35, 9.1], [4.79, 2.09, 7.01], [3.94, 3.86, 4.88], [4.36, 8.48, 1.15], [7.15, 8.54, 0.7], [1.54, 4.75, 4.49], [8.11, 1.96, 10.41], [10.08, 1.88, 1.65], [9.74, 0.06, 7.27], [10.47, 6.51, 3.9], [6.33, 9.79, 5.87], [10.32, 3.64, 9.99], [7.09, 9.88, 3.06], [8.69, 9.67, 5.29], [2.56, 6.99, 6.1], [6.04, 6.94, 6.44], [1.06, 2.15, 3.49], [0.52, 6.37, 1.22], [0.13, 10.13, 1.18], [7.89, 2.85, 2.33], [5.46, 5.96, 0.71], [0.29, 8.11, 5.71], [5.7, 3.3, 0.59], [2.6, 10.61, 2.49]], "Ti": [[6.41, 4.95, 10.37], [2.01, 8.95, 6.08], [4.0, 2.21, 0.36], [1.11, 0.93, 1.78], [10.15, 0.39, 5.41], [2.37, 6.59, 8.09], [0.11, 8.2, 0.96], [5.96, 8.56, 2.15], [4.28, 0.63, 3.05], [9.77, 8.39, 4.17], [3.91, 3.5, 8.27], [5.36, 2.73, 5.39], [7.21, 0.2, 4.65], [9.7, 2.71, 3.61], [0.8, 5.36, 2.69], [0.9, 6.21, 5.53], [7.43, 8.28, 6.15], [3.02, 8.66, 2.57], [10.31, 9.37, 8.5], [2.58, 3.26, 3.66], [6.08, 2.89, 2.36], [7.32, 8.54, 9.44], [9.1, 3.2, 0.63], [8.29, 3.31, 6.25], [6.62, 5.51, 7.49], [3.06, 1.02, 6.5]]}}, "density": {"method": "The volume that VASP's r²SCAN+rVV10 gave after the learned potential's quench.", "known_error": "It was 4% from the measured density (root mean square) in 45 oxide glasses and dense films.", "g_per_cm3": 4.68}, "thermal_conductivity": {"method": "Calculated by the harmonic theory of Allen and Feldman, in r²SCAN+rVV10 without spin, by our plane-wave PAW DFT code. That relaxed the cell's atoms again at its volume, to 0.003 eV/Å, and found its force constants by perturbation theory, at 500 eV and Γ. They were interpolated to 4×4×4 wavevectors, with the long-ranged forces of the Born charges. A mode's diffusivity sums its couplings to the others by the heat flux, and we gave that sum's delta function a Gaussian's standard deviation of 1.2 meV, which is four spacings of the lower half of the modes. The modes have Bose–Einstein statistics, and the structure is frozen at every temperature. Anharmonicity, the long free paths of sound waves, any electrons' heat and a film's interfaces are left out.", "known_error": "It usually reads low, and it failed its check on films. For about 55 bulk oxide glasses at room temperature, it gave a median 0.8 of the measured value, and 0.65 to 1.1 for eight in ten. About a quarter of those were measured as diffusivities, which we multiplied by our own heat capacities. For 19 oxide and nitride films the median was 0.8 too, but that range was 0.5 to 1.6, and it predicted the changes between one laboratory's films no better than assuming none. In–Zn and In–Ga–Zn oxides read 0.45 to 0.75, and no oxide of Hf or Zr could be checked. Other temperatures are nearly unchecked, and the cold values can be much lower still, as Si₃N₄'s was at 100 K.", "at_300_k_w_per_m_k": 0.976, "along_x_y_and_z_at_300_k_w_per_m_k": [0.897, 0.98, 1.05], "by_temperature_w_per_m_k": {"100 K": 0.443, "150 K": 0.646, "200 K": 0.794, "250 K": 0.9, "300 K": 0.976, "400 K": 1.07, "500 K": 1.12, "600 K": 1.16}}, "dielectric_response": {"method": "Perturbation theory in r²SCAN+rVV10 by our DFT code, on a shifted 2×2×2 mesh, with the ions' part from the harmonic modes at Γ. One soft mode can dominate that part in a cell.", "known_error": "These weren't themselves checked against measurements. In 356 oxide cells both constants were a median 2% above those of a method in VASP, whose static constant erred by about 25% against measured oxides. That one was 1.6 to 1.8 times too high for five of nine films with much La or Zr, and only 0.4 to 0.6 of the four highest measured constants, those of Nb₂O₅, SrTa₂O₆, LaLuO₃ and a bismuth borate.", "electronic_dielectric_constant": 5.03, "static_dielectric_constant": 26.4, "mean_born_charges_e": {"La": 4.49, "O": -2.53, "Ti": 4.85}}, "run_times": ["r²SCAN+rVV10 relaxation, perturbation theory with a field and Allen–Feldman sums in our DFT code (98 atoms): 496 s on 16 vCPUs (AMD EPYC)."]}